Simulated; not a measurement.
{"formula": "Rh4Pd5Si4", "space_group": "I4/m", "property": "relaxed structure and formation energy", "method": {"name": "r²SCAN", "program": "dft", "known_error": "On alloys and other crystals with few anions or none in our tests, it missed measured formation enthalpies by 0.05 eV per atom and volumes by 1.5% on average. Its competing phases and elements may have used any of our builds. Put on one zero, their energies agreed within 0.13 meV per atom in nine of ten, but about one magnetic run in fifty ended in another state."}, "notes": ["A learned potential took the relaxation's first steps, and DFT finished it. No distortion of lower symmetry was looked for, except any that an order of spins or orbitals brings, so the crystal may be unstable against one.", "The hull is built from a list of measured and predicted phases of these elements, in the same method. Most of those were relaxed by a learned potential and then loosely by DFT, which in a few left the potential's cell as it was.", "In our tests the cohesive energies of 22 transition metals missed by 0.4 eV per atom on average, and a compound carries its elements' errors in proportion.", "The states at the Fermi level are averaged over about 0.1 eV.", "A label such as Pd1 counts that element's sites, in the structure's order.", "The formation energy is relative to fcc Rh, fcc Pd (ferromagnetic in r²SCAN, unlike the real metal; the moments lower that metal by about 10 meV per Pd atom) and diamond Si.", "Our list of phases has no other structure of this formula, so none was compared."], "values": {"formation_energy_eV_per_atom": -0.61, "energy_above_hull_meV_per_atom": 98, "cohesive_energy_eV_per_atom": 5.3, "band_gap_eV": 0.0, "states_at_fermi_level_per_eV_per_atom": 0.54, "unenhanced_sommerfeld_coefficient_mJ_per_K2_per_mol_of_atoms": 1.26, "density_g_per_cm3": 9.75, "volume_Å3_per_atom": 13.84, "magnetic_order": "none", "dimensions_of_bonding": 3, "is_polar": false, "nearest_neighbours_Å": {"Rh–Si": 2.37, "Pd–Si": 2.52}, "neighbours": {"Rh": "3 Si (2 at 2.37 and 1 at 2.38 Å), 4 Pd (1 at 2.77, 2 at 2.83 and 1 at 2.85 Å) and 5 Rh (4 at 2.80 and 1 at 2.86 Å)", "Pd1": "4 Si at 2.53 Å and 8 Pd at 2.87 Å [cuboctahedron]", "Pd2": "5 Si (2 at 2.52, 1 at 2.57 and 2 at 2.79 Å), 4 Rh (1 at 2.77, 2 at 2.83 and 1 at 2.85 Å) and 4 Pd (2 at 2.87 and 2 at 3.00 Å)", "Si": "3 Rh (2 at 2.37 and 1 at 2.38 Å) and 6 Pd at 2.52 to 2.79 Å"}, "shortest_distances_of_other_pairs_Å": {"Si–Si": 3.58}, "lowest_mixture_of_other_formulas": [{"formula": "RhPdSi", "space_group": "F-43m", "share_of_atoms": 0.462, "formation_energy_eV_per_atom": -0.755, "structure_is_from": "Alexandria"}, {"formula": "Pd3Si", "space_group": "Pnma", "share_of_atoms": 0.308, "formation_energy_eV_per_atom": -0.608, "structure_is_from": "the Materials Project"}, {"formula": "Rh2Si", "space_group": "Pnma", "share_of_atoms": 0.231, "formation_energy_eV_per_atom": -0.748, "structure_is_from": "the Materials Project"}], "energy_above_that_mixture_meV_per_atom": 98}, "structure": {"cell": {"a": 9.649, "c": 3.866}, "sites": [["Rh", "8h", 0.1107, 0.401, 0], ["Pd", "2a", 0, 0, 0], ["Pd", "8h", 0.3133, 0.6157, 0], ["Si", "8h", 0.0839, 0.7513, 0]], "relaxed_in": "r²SCAN", "before_relaxation": {"source": "a calculated one from the Alexandria database", "space_group": "I4/m", "cell": {"a": 9.71, "c": 3.907}, "sites": [["Rh", "8h", 0.1108, 0.3998, 0], ["Pd", "2a", 0, 0, 0], ["Pd", "8h", 0.3136, 0.6143, 0], ["Si", "8h", 0.0855, 0.7518, 0]]}}, "notes_on_the_results": {"notes": ["No lower state came from starting with parallel or opposed spins."]}, "run_times": {"relaxation_and_ground_state": ["The learned potential PET-MAD, first guess at the structure, which DFT may not use (13 atoms): 22 s on 4 vCPUs (AMD EPYC).", "r²SCAN single point, 6 runs (13 atoms): from 15 s (48 k-points, spin-polarised) to 36 s (180 k-points, spin-polarised, light settings) on 4 vCPUs (Intel Xeon), summing to 2.5 min.", "r²SCAN single point, 6 runs: from 10 s (26 atoms, 90 k-points, spin-polarised, light settings) to 42 s (26 atoms, 96 k-points, spin-polarised, light settings) on 16 vCPUs, summing to 2.2 min.", "r²SCAN relaxation (13 atoms, 320 k-points, 6 steps): 11 s on 16 vCPUs (AMD EPYC).", "r²SCAN single point with band energies (13 atoms, 320 k-points, bands at 195 k-points): 14 s on 16 vCPUs (Intel Xeon).", "Together these used 53 vCPU-minutes."]}}